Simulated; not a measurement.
{"material": "amorphous Ti₅₁Al₄₉ oxide", "nominal_atomic_percent": {"Al": 17.79, "O": 63.7, "Ti": 18.51}, "how_its_cells_were_made": "The learned potential PET-MAD-S 1.6 cooled 6 melts of about 101 atoms (starting temperature 3100 to 3300 K) at 67 to 73 K/ps, with its pressure corrected to DFT's, to 45% of their starting temperature, and then to 300 K in a few ps. VASP, in r²SCAN+rVV10 without spin, then relaxed each glass's atoms and volume at 0 K. Springs kept the hot anions from pairing. So fast a quench leaves more disorder than a real glass has, and the composition may really crystallise or unmix.", "cell": "Number 2 of 6. One cell's values scatter about the glass's.", "atoms_in_the_cell": {"Al": 18, "O": 63, "Ti": 18}, "structure": {"method": "A learned potential's quench, last relaxed in r²SCAN+rVV10 by our DFT code.", "cubic_cell_side_angstrom": 10.117, "positions_angstrom": {"Al": [[9.22, 0.43, 2.56], [9.27, 1.77, 6.95], [8.1, 6.02, 2.81], [6.61, 1.31, 1.22], [5.87, 6.4, 9.03], [3.47, 8.63, 3.0], [7.64, 3.06, 3.41], [7.71, 4.52, 7.48], [1.7, 9.73, 7.28], [8.93, 7.82, 0.79], [10.06, 4.66, 5.11], [2.16, 7.12, 5.4], [5.13, 9.14, 0.5], [5.7, 4.19, 1.46], [7.23, 6.53, 5.91], [4.1, 6.4, 1.31], [1.26, 0.16, 4.37], [2.88, 4.53, 3.36]], "O": [[6.28, 2.75, 4.49], [7.32, 6.25, 8.08], [9.17, 5.95, 1.18], [1.9, 1.2, 0.47], [7.68, 2.68, 7.39], [6.33, 4.94, 6.2], [3.75, 6.44, 5.91], [6.16, 0.1, 7.27], [1.33, 4.01, 9.1], [7.15, 4.49, 2.48], [4.75, 8.45, 4.25], [2.23, 1.44, 7.56], [7.93, 1.63, 2.42], [0.55, 7.85, 1.2], [6.05, 7.8, 6.6], [3.42, 8.87, 10.02], [2.3, 6.18, 3.88], [8.71, 4.36, 8.96], [2.13, 8.72, 4.23], [2.81, 2.78, 2.55], [1.45, 3.86, 4.35], [9.96, 1.69, 8.66], [5.29, 2.55, 7.31], [5.91, 8.19, 9.28], [4.92, 7.9, 1.87], [9.25, 3.54, 3.86], [3.88, 3.68, 4.77], [0.51, 6.49, 8.93], [5.27, 2.38, 2.16], [1.19, 8.05, 6.67], [6.33, 3.09, 0.09], [9.21, 9.75, 1.03], [0.98, 9.35, 8.93], [0.62, 1.25, 3.01], [3.39, 9.25, 6.83], [8.63, 10.06, 7.5], [6.34, 9.77, 1.8], [2.65, 7.44, 1.87], [7.03, 6.71, 4.15], [4.27, 4.98, 2.33], [7.15, 9.39, 4.55], [2.57, 1.42, 4.81], [1.47, 4.86, 1.94], [1.03, 5.78, 6.08], [7.49, 0.89, 9.68], [9.67, 9.41, 3.87], [5.6, 5.72, 0.48], [8.76, 5.32, 6.24], [3.55, 3.07, 9.82], [4.71, 5.36, 8.18], [5.01, 0.84, 0.04], [8.55, 8.32, 9.24], [3.64, 0.26, 2.49], [9.7, 6.07, 3.74], [8.52, 7.86, 6.4], [7.73, 7.62, 2.04], [8.28, 1.32, 5.46], [2.95, 4.0, 7.12], [0.5, 0.33, 6.02], [9.92, 3.18, 1.09], [4.99, 0.81, 5.11], [0.27, 3.08, 6.34], [2.99, 6.18, 9.94]], "Ti": [[9.29, 0.04, 9.34], [4.33, 2.04, 3.9], [0.65, 3.08, 2.66], [6.44, 1.76, 6.03], [9.92, 4.73, 10.07], [3.49, 1.59, 1.2], [2.06, 2.79, 5.96], [4.49, 4.91, 6.31], [6.1, 1.92, 8.85], [6.41, 8.37, 3.19], [8.73, 9.57, 5.46], [1.95, 7.9, 10.04], [0.97, 6.49, 2.53], [1.6, 2.16, 9.1], [7.21, 8.66, 7.89], [4.91, 9.19, 6.0], [3.15, 4.59, 8.96], [10.08, 6.75, 7.23]]}}, "density": {"method": "The volume that VASP's r²SCAN+rVV10 gave after the learned potential's quench.", "known_error": "It was 4% from the measured density (root mean square) in 45 oxide glasses and dense films.", "g_per_cm3": 3.78}, "thermal_conductivity": {"method": "Calculated by the harmonic theory of Allen and Feldman, in r²SCAN+rVV10 without spin, by our plane-wave PAW DFT code. That relaxed the cell's atoms again at its volume, to 0.003 eV/Å, and found its force constants by perturbation theory, at 500 eV and Γ. They were interpolated to 4×4×4 wavevectors, with the long-ranged forces of the Born charges. A mode's diffusivity sums its couplings to the others by the heat flux, and we gave that sum's delta function a Gaussian's standard deviation of 1.4 meV, which is four spacings of the lower half of the modes. The modes have Bose–Einstein statistics, and the structure is frozen at every temperature. Anharmonicity, the long free paths of sound waves, any electrons' heat and a film's interfaces are left out.", "known_error": "It usually reads low, and it failed its check on films. For about 55 bulk oxide glasses at room temperature, it gave a median 0.8 of the measured value, and 0.65 to 1.1 for eight in ten. About a quarter of those were measured as diffusivities, which we multiplied by our own heat capacities. For 19 oxide and nitride films the median was 0.8 too, but that range was 0.5 to 1.6, and it predicted the changes between one laboratory's films no better than assuming none. In–Zn and In–Ga–Zn oxides read 0.45 to 0.75, and no oxide of Hf or Zr could be checked. Other temperatures are nearly unchecked, and the cold values can be much lower still, as Si₃N₄'s was at 100 K.", "cautions": ["Some of these results are doubtful; see the notes after them."], "at_300_k_w_per_m_k": 1.39, "along_x_y_and_z_at_300_k_w_per_m_k": [1.41, 1.37, 1.4], "by_temperature_w_per_m_k": {"100 K": 0.547, "150 K": 0.857, "200 K": 1.09, "250 K": 1.27, "300 K": 1.39, "400 K": 1.55, "500 K": 1.64, "600 K": 1.7}, "notes_on_the_results": {"cautions": ["In this cell, halving or doubling the Gaussian changes the value at 100 K by 10%."]}}, "dielectric_response": {"method": "Perturbation theory in r²SCAN+rVV10 by our DFT code, on a shifted 2×2×2 mesh, with the ions' part from the harmonic modes at Γ. One soft mode can dominate that part in a cell.", "known_error": "These weren't themselves checked against measurements. In 356 oxide cells both constants were a median 2% above those of a method in VASP, whose static constant erred by about 25% against measured oxides. That one was 1.6 to 1.8 times too high for five of nine films with much La or Zr, and only 0.4 to 0.6 of the four highest measured constants, those of Nb₂O₅, SrTa₂O₆, LaLuO₃ and a bismuth borate.", "electronic_dielectric_constant": 4.4, "static_dielectric_constant": 18.1, "mean_born_charges_e": {"Al": 3.19, "O": -2.25, "Ti": 4.69}}, "run_times": ["r²SCAN+rVV10 relaxation, perturbation theory with a field and Allen–Feldman sums in our DFT code (99 atoms): 342 s on 16 vCPUs (AMD EPYC)."]}